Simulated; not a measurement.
{"formula": "V2MoO8", "space_group": "Cm", "property": "effective masses", "method": {"name": "r²SCAN+rVV10 without spin–orbit coupling or phonons, as the bare bands' conductivity masses, averaged over each edge's carriers at 300 K", "program": "The DFT code and BoltzTraP2 26.3.1"}, "notes": ["A carrier's mass is the harmonic mean over directions.", "The distance to the next band is the least at one k-point, among the states within 0.1 eV of the edge.", "Coordinates of k are in the reciprocal axes of the conventional cell.", "The remaining notes are on the crystal's structure and ground state.", "The gap in r²SCAN+rVV10 is typically 20 to 30% too narrow, by our tests."], "caution": "Some of these results are doubtful; see the notes after them.", "values": {"electron_mass_mₑ": 1.5, "electron_masses_by_direction_mₑ": {"along b": 0.59, "at 4° from the normal to the bc plane": 4.6, "at 4° from c": 16}, "electron_density_of_states_mass_mₑ": 3.0, "effective_density_of_conduction_states_at_300_K_per_cm3": 1.3e+20, "conduction_bottom_at": "zone-boundary point k = (1, 0, 0)", "distance_to_the_next_conduction_band_eV": 1.27, "hole_mass_mₑ": 2.8, "hole_masses_by_direction_mₑ": {"along c": 1.5, "along b": 2.8, "along a": 32}, "hole_density_of_states_mass_mₑ": 4.3, "effective_density_of_valence_states_at_300_K_per_cm3": 2.2e+20, "valence_top_at": "zone-boundary point k = (0.5, 0.5, 0.5)", "distance_to_the_next_valence_band_eV": 0.04}, "structure": {"cell": {"a": 18.887, "b": 3.633, "c": 4.149, "beta": 89.89}, "sites": [["V", "2a", 0, 0, 0], ["V", "2a", 0.3788, 0, 0.7864], ["Mo", "2a", 0.1889, 0, 0.8064], ["O", "2a", 0.0019, 0, 0.3804], ["O", "2a", 0.0907, 0, 0.891], ["O", "2a", 0.1891, 0, 0.3983], ["O", "2a", 0.2881, 0, 0.8865], ["O", "2a", 0.3781, 0, 0.4059], ["O", "2a", 0.4812, 0, 0.9015], ["O", "2a", 0.6897, 0, 0.9081], ["O", "2a", 0.8983, 0, 0.8864]], "relaxed_in": "r²SCAN+rVV10", "starting_structure": "a calculated one from the Alexandria database"}, "ground_state": {"method": "r²SCAN+rVV10", "program": "dft", "energy_above_hull_meV_per_atom": 27, "magnetic_order": "none"}, "notes_on_the_results": {"notes": ["The gap of these bands, 1.32 eV, is well under HSE06's with spin–orbit coupling, 2.29, so their edges may be other states than the real ones, or have other shapes."], "on_the_method": {"known_error": "These bands' gap is far from HSE06's, which our tests don't cover, and a light band's mass can then be off by a factor of two or more."}}, "run_times": {"this_property": ["r²SCAN+rVV10 single point with band energies, 5 runs (11 atoms, 60 k-points): from 6 s (bands at 111 k-points) to 12 s (bands at 296 k-points) on 16 vCPUs (AMD EPYC), summing to 44 s.", "r²SCAN+rVV10 single point with band energies (11 atoms, 60 k-points, bands at 1 k-point): 9 s on 4 vCPUs (AMD EPYC).", "BoltzTraP2, band interpolation and Boltzmann transport (11 atoms, 5 bands, 627 irreducible k-points): 10 s on 4 vCPUs (Intel Xeon).", "Together these used 13 vCPU-minutes."]}}